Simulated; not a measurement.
{"material": "amorphous Si₅₃Al₄₀Zr₇ oxide", "family": "silicate glasses and oxynitrides", "design": {"base": "Si", "second": "Al", "second_percent": 40, "third": "Zr", "third_percent": 7, "fourth": null, "fourth_percent": 0, "nitrogen": 0}, "nominal_atomic_percent": {"Al": 14.29, "O": 64.29, "Si": 18.93, "Zr": 2.5}, "method": "One cell of this glass, which learned potentials quenched from the melt and DFT then relaxed. One cell's values scatter about the glass's. Springs kept the hot anions from pairing. So fast a quench leaves more disorder than a real glass has, and the composition may really crystallise or unmix. VASP then calculated the cells in r²SCAN+rVV10 at one k-point, without spin. A cell counts as relaxed if no force is over 0.15 eV/Å. A learned potential proposes how the ions follow a strain or a field, and directions in which it slides are pinned. That can leave one cell's modulus a fifth too high. The moduli are Voigt's averages, an upper bound. Neighbours are counted within 1.32 times the cation's usual distance to its three nearest anions, and their means are over the cations. The mean bond length averages each kind of bond's median. The formation energy is from the elements' crystals and molecules, whose runs had their own cutoff and k-meshes, with no correction. The electrons' responses are plain r²SCAN's. The spectrum is of independent electrons on a finer mesh, with the empty bands raised by HSE06's shift. Tauc's line is fitted where α is 30,000 to 200,000 per cm, and no gap is given where it ends well below the cells' lowest transitions. The index is at 633 nm, from ε∞ in a finite field, with that spectrum's dispersion.", "check_against_measurements": {"summary": "Against measurements on dense films and bulk glasses of oxides and oxynitrides, this method's mean error, and its root-mean-square error in a change, were: density 1% low and 5% (45 cases); Young's modulus 18% low and 21% (29 cases); index 1% high and 3% (34 cases); dielectric constant κ 3% low and 37% (76 cases); Tauc gap 13% low and 23% (31 cases, and 1 with no value). Over amorphous materials of all sorts, they were 1% high and 2% for 50 bond lengths, and 1% high and 13% for 53 coordination numbers. No formation energy or thermal conductivity was compared.", "properties": {"density": {"bar": "met", "least_change_taken_as_resolved": "12%"}, "Young's modulus": {"bar": "missed, with an error in a change of 21% (23% among films), against a bar of 11% and 64% for predicting no change", "least_change_taken_as_resolved": "26%"}, "refractive index": {"bar": "missed, with an error in a change of 4.1% among films, against a bar of 3.5% and 19% for predicting no change", "least_change_taken_as_resolved": "7%"}, "dielectric constant κ": {"bar": "missed, with an error in a change of 37% (45% among films), against a bar of 15% and 90% for predicting no change", "least_change_taken_as_resolved": "57%"}, "Tauc gap": {"bar": "missed, with an error in a change of 23%, against a bar of 9% and 39% for predicting no change", "least_change_taken_as_resolved": "26%"}, "mean bond length": {"bar": "missed, with an error in a change of 2.7% among films, against a bar of 2% and 22% for predicting no change", "least_change_taken_as_resolved": "4%"}, "mean coordination number": {"bar": "missed, with an error in a change of 13% (15% among films), against a bar of 10% and 69% for predicting no change", "least_change_taken_as_resolved": "17%"}}}, "atoms_in_the_cell": {"Al": 14, "O": 63, "Si": 19, "Zr": 2}, "density_g_per_cm3": 2.647, "youngs_modulus_gpa": 88.745, "mean_coordination": 4.286, "mean_bond_length_angstrom": 1.726, "formation_energy_ev_per_atom": -3.059, "static_dielectric_constant": 5.624, "refractive_index": 1.566, "tauc_gap_ev": 5.83, "bulk_modulus_gpa": 47.548, "shear_modulus_gpa": 37.322, "electronic_dielectric_constant": 2.418, "hse06_gap_between_levels_at_gamma_ev": 5.607, "failures": [], "structure_from_the_learned_potential": {"cubic_cell_side_angstrom": 11.026, "positions_angstrom": {"Al": [[6.261, 8.96, 2.329], [5.327, 0.008, 10.661], [1.433, 3.163, 4.623], [4.668, 7.945, 5.192], [7.803, 4.818, 8.019], [8.697, 6.962, 10.358], [1.62, 5.584, 0.834], [5.885, 3.05, 6.648], [8.361, 1.762, 8.099], [3.7, 4.305, 7.822], [7.587, 3.475, 3.864], [1.364, 9.509, 7.596], [4.509, 9.706, 7.722], [5.454, 4.652, 2.121]], "O": [[4.441, 7.961, 7.019], [7.171, 1.724, 3.154], [2.451, 2.857, 8.803], [3.536, 0.545, 7.397], [9.104, 6.876, 2.935], [8.285, 5.899, 0.604], [7.446, 10.174, 2.624], [2.452, 2.075, 5.519], [6.82, 5.943, 7.256], [4.365, 5.349, 9.046], [4.037, 0.944, 9.957], [8.979, 5.671, 9.094], [0.319, 3.874, 5.811], [8.91, 1.848, 9.73], [0.487, 1.758, 10.07], [4.646, 2.758, 7.975], [10.013, 1.891, 1.179], [4.644, 7.551, 10.055], [7.242, 4.771, 2.649], [2.696, 5.949, 2.143], [0.137, 6.182, 1.467], [0.156, 9.483, 8.773], [0.252, 6.644, 4.192], [4.739, 0.413, 2.701], [0.192, 8.62, 2.576], [9.999, 8.025, 10.573], [5.534, 9.849, 9.264], [10.964, 6.396, 7.404], [7.741, 10.906, 5.1], [4.693, 5.164, 3.554], [2.924, 9.323, 8.513], [3.285, 10.669, 4.83], [2.243, 4.716, 4.46], [1.732, 7.941, 6.825], [7.326, 0.446, 7.677], [5.981, 6.848, 5.021], [4.804, 4.579, 6.429], [5.189, 2.961, 2.128], [5.034, 5.361, 0.615], [9.295, 4.497, 7.046], [7.281, 7.889, 9.964], [9.136, 3.289, 4.546], [2.574, 6.35, 10.502], [6.782, 4.148, 5.286], [5.917, 1.592, 5.756], [0.18, 4.175, 8.961], [1.582, 3.965, 0.136], [5.563, 10.037, 6.356], [1.279, 10.808, 6.469], [0.586, 2.437, 3.318], [7.209, 3.192, 7.909], [4.939, 9.036, 3.647], [1.151, 9.345, 0.25], [9.587, 1.987, 6.86], [5.643, 9.418, 0.619], [0.749, 0.157, 2.117], [6.241, 1.034, 0.655], [2.732, 9.647, 2.395], [9.59, 0.643, 3.421], [3.173, 7.031, 4.669], [6.653, 7.308, 2.143], [9.988, 10.694, 10.769], [2.474, 5.465, 7.348]], "Si": [[7.88, 6.261, 2.087], [8.056, 0.263, 3.582], [1.146, 3.201, 9.844], [6.637, 0.22, 6.244], [10.055, 1.282, 10.685], [1.181, 9.665, 1.838], [10.301, 5.224, 8.178], [4.186, 6.015, 10.507], [9.84, 3.287, 5.982], [10.824, 9.365, 10.317], [3.845, 10.27, 3.379], [10.762, 1.344, 2.527], [2.564, 0.566, 5.969], [3.633, 1.673, 8.617], [3.219, 5.736, 3.625], [5.901, 8.547, 10.237], [6.068, 5.535, 5.891], [5.8, 1.518, 2.11], [10.721, 7.061, 2.731]], "Zr": [[3.033, 7.232, 8.278], [1.22, 6.205, 5.805]]}}, "structure_relaxed_by_dft": {"cubic_cell_side_angstrom": 10.965, "positions_angstrom": {"Al": [[6.245, 8.899, 2.3], [5.301, 0.024, 10.617], [1.486, 3.187, 4.604], [4.737, 8.051, 5.28], [7.743, 4.713, 7.964], [8.654, 6.906, 10.266], [1.642, 5.535, 0.874], [5.816, 2.999, 6.542], [8.263, 1.657, 8.034], [3.668, 4.302, 7.743], [7.57, 3.438, 3.824], [1.291, 9.534, 7.549], [4.428, 9.653, 7.716], [5.45, 4.669, 2.152]], "O": [[4.392, 7.887, 7.105], [7.176, 1.688, 3.132], [2.404, 2.807, 8.753], [3.572, 0.505, 7.346], [9.044, 6.908, 2.887], [8.255, 5.844, 0.576], [7.468, 10.09, 2.542], [2.562, 2.11, 5.459], [6.759, 5.847, 7.226], [4.331, 5.297, 9.0], [4.013, 0.951, 9.918], [8.898, 5.596, 9.036], [0.354, 3.772, 5.827], [8.806, 1.798, 9.668], [0.445, 1.728, 10.051], [4.595, 2.745, 7.889], [9.917, 1.899, 1.209], [4.614, 7.507, 10.027], [7.241, 4.754, 2.644], [2.712, 6.0, 2.167], [0.138, 6.103, 1.476], [0.05, 9.562, 8.691], [0.228, 6.639, 4.175], [4.713, 0.433, 2.66], [0.213, 8.589, 2.507], [9.982, 7.943, 10.463], [5.481, 9.808, 9.21], [10.881, 6.361, 7.38], [7.665, 10.762, 5.033], [4.715, 5.211, 3.589], [2.832, 9.311, 8.503], [3.247, 10.589, 4.765], [2.248, 4.769, 4.464], [1.67, 7.968, 6.797], [7.211, 0.342, 7.602], [5.997, 6.892, 5.048], [4.738, 4.553, 6.336], [5.2, 2.978, 2.213], [5.015, 5.287, 0.614], [9.256, 4.4, 7.022], [7.258, 7.869, 9.899], [9.107, 3.245, 4.521], [2.551, 6.31, 10.461], [6.73, 4.097, 5.23], [5.811, 1.502, 5.689], [0.187, 4.161, 8.968], [1.631, 3.908, 0.181], [5.453, 9.848, 6.235], [1.275, 10.847, 6.427], [0.629, 2.447, 3.307], [7.14, 3.09, 7.811], [4.96, 9.014, 3.609], [1.155, 9.331, 0.175], [9.503, 1.88, 6.809], [5.619, 9.39, 0.616], [0.785, 0.186, 2.071], [6.228, 1.074, 0.635], [2.757, 9.58, 2.307], [9.594, 0.614, 3.446], [3.212, 7.095, 4.705], [6.59, 7.239, 2.09], [9.866, 10.616, 10.792], [2.43, 5.467, 7.331]], "Si": [[7.849, 6.229, 2.053], [8.052, 0.224, 3.537], [1.142, 3.159, 9.831], [6.543, 0.127, 6.153], [9.945, 1.267, 10.658], [1.204, 9.63, 1.768], [10.237, 5.168, 8.146], [4.172, 5.961, 10.454], [9.808, 3.193, 5.959], [10.726, 9.338, 10.241], [3.841, 10.203, 3.319], [10.731, 1.352, 2.526], [2.597, 0.591, 5.907], [3.61, 1.662, 8.567], [3.244, 5.809, 3.658], [5.87, 8.508, 10.179], [6.015, 5.511, 5.828], [5.794, 1.531, 2.103], [10.666, 7.042, 2.7]], "Zr": [[2.93, 7.22, 8.314], [1.215, 6.241, 5.789]]}}, "run_times": ["melt and quench on the learned potential PET-MAD-S 1.6 (with VASP's single points, to correct its pressure), 6 runs (98 to 101 atoms): 3,912 to 7,544 s each on 4 vCPUs (AMD EPYC, Intel Xeon).", "r²SCAN+rVV10 relaxation in VASP, 6 runs (98 to 101 atoms): 242 to 711 s each on 16 vCPUs (AMD EPYC, Intel Xeon).", "r²SCAN response to a field in VASP, 4 runs (98 to 101 atoms): 1,138 to 1,677 s each on 16 vCPUs (AMD EPYC).", "r²SCAN+rVV10 force constants in VASP, 4 runs (98 to 101 atoms): 432 to 666 s each on 16 vCPUs (AMD EPYC, Intel Xeon).", "r²SCAN+rVV10 elastic constants in VASP, 6 runs (98 to 101 atoms): 677 to 1,102 s each on 16 vCPUs (AMD EPYC, Intel Xeon).", "HSE06 levels in VASP, 4 runs (98 to 101 atoms): 139 to 160 s each on 16 vCPUs (AMD EPYC).", "r²SCAN optical spectrum in VASP, 4 runs (98 to 101 atoms): 540 to 703 s each on 16 vCPUs (AMD EPYC).", "r²SCAN response to a field in VASP (again, by damped steps, as the Born charges had missed their sum rule) (98 atoms): 1,659 s on 16 vCPUs (AMD EPYC)."]}